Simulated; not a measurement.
{"formula": "V6GeSi", "space_group": "Pm-3", "property": "magnetic ground state among collinear orders", "method": {"name": "r²SCAN", "program": "dft", "known_error": "On metals of V to Ni other than oxides and halides in our tests, it told rightly whether a magnet has a net moment or is an antiferromagnet in 82 of 96, made strong magnets' net moments 14% too large on average, and gave moments to 13 of 22 that have no magnetic order. Its competing phases and elements may have used any of our builds. Put on one zero, their energies agreed within 0.13 meV per atom in nine of ten, but about one magnetic run in fifty ended in another state."}, "notes": ["The moments are spins alone, and a site's is that within a sphere whose radius is about 0.4 of its atom's shortest bond.", "Moments that are too large can reverse the polarisation's sign, as they do in iron.", "In our tests r²SCAN made most magnetic metals' net moments too large, a few by over half. A weak moment can be several times too large, and even a large one may not be real."], "caution": "Some of these results are doubtful; see the notes after them.", "structure": {"cell": {"a": 4.706}, "sites": [["V", "6f", 0.2561, 0, 0.5], ["Ge", "1a", 0, 0, 0], ["Si", "1b", 0.5, 0.5, 0.5]], "relaxed_in": "r²SCAN", "starting_structure": "a calculated one from the Materials Project"}, "values": {"magnetic_order": "ferromagnetic", "kind_of_order_is_decided_in_this_method": false, "net_moment_μB_per_formula_unit": 1.36, "magnetisation_T": 0.15, "site_moments_μB": {"V": 0.16}, "spin_polarisation_at_fermi_level_percent": -43, "list_of_orders": [{"order": "parallel spins", "energy_meV_per_magnetic_atom": 0}, {"order": "spins opposed in all of the V–V pairs at 2.30 Å (0.2 μB on only 1/3 of the V)", "energy_meV_per_magnetic_atom": 3.6}, {"order": "no moments", "energy_meV_per_magnetic_atom": 3.9}]}, "ground_state": {"method": "r²SCAN", "program": "dft", "energy_above_hull_meV_per_atom": 0}, "notes_on_the_results": {"notes": ["By their coarse meshes of k-points, the list's energies can be several meV off.", "The polarisation is averaged over about 0.1 eV, and is negative since it favours the minority spin.", "The magnetic order is undecided, since the lowest states are too close to rank with confidence. One of them has opposed spins and no net moment, and the values are for another. DFT often gives a metal weak moments that the real one lacks, so this one's may not be real.", "This is the lowest state found from ten collinear starts. The list's distances and energies, per V, are from rougher runs with fewer k-points, on the structure relaxed from parallel spins. With the full k-points, and relaxed only where that promised a gain, the best other state lies 3.6 meV per V higher."]}}